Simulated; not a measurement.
{"formula": "Cs2NaFeCl6", "space_group": "Fm-3m", "property": "the optical frequencies, with the atoms that move in each", "method": {"name": "lattice dynamics at Γ, starting from the crystal as relaxed in PBE0", "program": "our DFT code", "as_run": ["Our DFT code calculated the vibrations at Γ by perturbation theory in PBE0, for the relaxed crystal, in its magnetic order and averaged over that order's domains. The force constants come from a coarser k-mesh than usual, on which soft polar vibrations come out too soft."], "in_general": "The harmonic frequencies at the zone centre of the primitive cell are calculated in the ground state's own method and magnetic order, for a metal or an insulator. They leave out the longitudinal shift, anharmonicity and the rest of the zone, so they can't show that a crystal is stable. Against 15 or more crystals' measurements, r²SCAN's and HSE06's highest frequency was typically 2 or 3% off, more if soft. Our DFT code gives the force constants, or VASP the forces on displaced atoms, from which our own scripts take them. The scripts impose the crystal's symmetry and the acoustic sum rule, and find the modes."}, "notes": ["Our DFT code calculated the vibrations at Γ by perturbation theory in PBE0, for the relaxed crystal, in its magnetic order and averaged over that order's domains. The force constants come from a coarser k-mesh than usual, on which soft polar vibrations come out too soft."], "caution": "Some of these results are doubtful; see the notes after them.", "values": {"lowest_optical_vibration_at_Γ_in_cm⁻¹": null, "highest_vibration_at_Γ_without_the_longitudinal_shift_in_cm⁻¹": null}, "structure": {"cell": {"a": 10.438}, "sites": [["Cs", "8c", 0.25, 0.25, 0.25], ["Na", "4a", 0, 0, 0], ["Fe", "4b", 0.5, 0.5, 0.5], ["Cl", "24e", 0.2701, 0, 0]], "relaxed_in": "PBE0", "starting_structure": "a measured one from the Crystallography Open Database"}, "notes_on_the_results": {"notes": ["This tool's values are printed only as calculated, and are too unsure to count as results. It has a soft vibration that may be polar, which may need a finer k-mesh than is used for a cell of this size.", "Optical vibrations at Γ in cm⁻¹, each with the element that has the largest share of its kinetic energy: 48 (×3, 100% Cs), 49 (×3, 100% Cl), 61 (×3, 52% Cs), 104 (×3, 100% Cl), 119 (×3, 69% Na), 155 (×3, 100% Cl), 169 (×2, 100% Cl), 182 (×3, 50% Cl), 247 (×3, 53% Cl), 288 (100% Cl). In a polar crystal these are the transverse frequencies.", "Each element's frequency in cm⁻¹, if one of its atoms moved in every primitive cell, all in step, with the other atoms held, as a root mean square over sites and directions: Cs 47, Na 133, Fe 196 and Cl 151. The root mean square of all the frequencies at Γ, with the three acoustic ones as zero, is 141 cm⁻¹."]}, "run_times": {"this_calculation": ["Our DFT code, PBE0 DFPT Γ-point phonons with their ground state (20 atoms, 8 k-points, spin-polarised): 28 min on 32 vCPUs (AMD EPYC)."]}}